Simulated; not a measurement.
{"formula": "Ag8SnSe6", "space_group": "Pmn2_1", "property": "relaxed structure and ground state", "method": {"name": "SCAN", "program": "VASP 6.6.1", "in_general": "The crystal is relaxed with density functional theory in VASP, a plane-wave PAW code, using SCAN, a meta-GGA functional, with spin. DFT starts from a learned potential's guess (PET-MAD or PET-OMat) where that lies near the starting structure, and from the starting structure too where the guess goes far. A few collinear magnetic orders are tried wherever a moment survives, and the relaxation keeps the starting symmetry unless such an order lowers it. All this is at 0 K, for perfectly ordered crystals, without zero-point energy, spin–orbit coupling, a Hubbard U or long-range dispersion forces. VASP gives the energies, forces and stresses, and our own optimiser moves the atoms and the cell, with the stress corrected for the finite cutoff."}, "structure": {"cell": {"a": 8.027, "b": 7.805, "c": 11.022}, "sites": [["Ag", "2a", 0, 0.124, 0], ["Ag", "2a", 0, 0.1974, 0.424], ["Ag", "4b", 0.2272, 0.668, 0.0946], ["Ag", "4b", 0.2141, 0.6186, 0.8272], ["Ag", "4b", 0.1894, 0.0286, 0.2211], ["Sn", "2a", 0, 0.7477, 0.477], ["Se", "2a", 0, 0.3113, 0.2039], ["Se", "2a", 0, 0.5051, 0.63], ["Se", "2a", 0, 0.7916, 0.962], ["Se", "2a", 0, 1.0073, 0.6139], ["Se", "4b", 0.2402, 0.256, 0.8494]], "relaxed_in": "SCAN", "starting_structure": "a measured one from the Crystallography Open Database", "before_relaxation": {"space_group": "Pmn2_1", "cell": {"a": 7.917, "b": 7.822, "c": 11.045}, "sites": [["Ag", "2a", 0, 0.1106, 0], ["Ag", "2a", 0, 0.2229, 0.4368], ["Ag", "4b", 0.1839, 0.6562, 0.1106], ["Ag", "4b", 0.2044, 0.6023, 0.8099], ["Ag", "4b", 0.2058, 0.0287, 0.2284], ["Sn", "2a", 0, 0.7501, 0.4726], ["Se", "2a", 0, 0.303, 0.1999], ["Se", "2a", 0, 0.497, 0.6628], ["Se", "2a", 0, 0.784, 0.9569], ["Se", "2a", 0, 0.992, 0.6109], ["Se", "4b", 0.2387, 0.2485, 0.8506]]}}, "values": {"volume_Å3_per_atom": 23.02, "density_g_per_cm3": 7.0, "formation_energy_eV_per_atom": -0.161, "band_gap_eV": 0.29, "least_direct_gap_eV": 0.29, "magnetic_order": "none"}, "measured": ["Measured at an unlisted temperature: a = 7.917 Å, b = 7.822 Å and c = 11.045 Å (Gulay et al., Journal of Alloys and Compounds, 2002; COD 1509989). The relaxed volume is 1.0% larger. In the measured cell, the relaxed fractional coordinates put the farthest atom 0.38 Å from its measured place. One Ag atom's nearest neighbours in the measured crystal include Se at 2.44 Å, and in the relaxed one those two lie 2.91 Å apart."], "notes_on_the_results": {"notes": ["Relaxed Ag₈SnSe₆: space group Pmn2_1, 30 atoms in the primitive cell, 23.02 Å³ per atom, 7.00 g/cm³", "Neighbours: Ag1 has 4 Se (1 at 2.63, 1 at 2.68 and 2 at 2.74 Å) and 2 Ag at 2.97 Å [AgSe₄, with angles of 89, 106, 108 and 132°]. Ag2 has 3 Se (1 at 2.57, 1 at 2.58 and 1 at 3.30 Å, the nearest two 165° apart) and 6 Ag (2 at 2.91, 2 at 3.01 and 2 at 3.07 Å). Ag3 has 5 Se (3 at 2.53 to 2.88 and 2 at 3.36 to 3.54 Å) and 4 Ag at 2.97 to 3.43 Å [1 more Se at 4.20 Å]. Ag4 has 4 Se at 2.64 to 2.91 Å and 3 Ag (1 at 2.91, 1 at 2.97 and 1 at 3.09 Å) [AgSe₄, with angles of 79 to 137°]. Ag5 has 3 Se (2 at 2.69 and 1 at 2.77 Å) and 5 Ag at 2.97 to 3.16 Å. Sn has 4 Se (2 at 2.51, 1 at 2.53 and 1 at 2.54 Å) [SnSe₄ tetrahedron, angles 102 to 112°]. Se1 has 8 Ag (6 at 2.58 to 2.72 and 2 at 3.54 Å). Se2 has 1 Sn at 2.54 Å and 5 Ag (2 at 2.60, 2 at 2.91 and 1 at 3.30 Å). Se3 has 5 Ag (2 at 2.53, 1 at 2.63 and 2 at 2.64 Å). Se4 has 1 Sn at 2.53 Å and 5 Ag (1 at 2.57, 2 at 2.77 and 2 at 3.36 Å). Se5 has 1 Sn at 2.51 Å and 4 Ag at 2.69 to 2.88 Å. The shortest Ag–Sn distance is 3.56 Å.", "DFT ends in this structure both from the starting structure and from a learned potential's guess.", "Formation energy: −0.161 eV per atom, from fcc Ag (space group Fm-3m), grey Sn (space group Fd-3m) and trigonal Se (space group P3_121).", "Magnetism: no moments survive from a start with parallel spins.", "Band gap (SCAN): 0.29 eV, direct, at Γ."]}, "run_times": {"this_calculation": ["The learned potential PET-MAD, first guess at the structure, which DFT may not use (30 atoms): 13 s on 4 vCPUs (AMD EPYC).", "VASP, SCAN single point, 5 runs (30 atoms): from 11 min (8 k-points, spin-polarised, light settings) to 21 min (32 k-points) on 16 vCPUs (AMD EPYC), summing to 80 min.", "The learned potential PET-OMat, finite-difference Hessian to precondition DFT's relaxation, 3 runs (30 atoms): 13 to 19 s each on 4 vCPUs (AMD EPYC), summing to 46 s.", "VASP, SCAN relaxation, 2 runs (30 atoms): 68 min (18 k-points, 9 steps) and 2.6 h (3×3×3 k-mesh, 18 steps) on 16 vCPUs (AMD EPYC).", "VASP, SCAN relaxation, unconverged (30 atoms, 18 k-points, 26 steps): 4.2 h on 16 vCPUs (AMD EPYC).", "VASP, SCAN single point with band energies (30 atoms, 36 k-points, bands at 76 k-points): 90 min on 16 vCPUs (AMD EPYC).", "Together these used 172 vCPU-hours."]}}